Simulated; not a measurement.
{"formula": "TiCo10B3", "space_group": "Fm-3m", "property": "electric field gradients and quadrupole couplings", "method": {"name": "r²SCAN", "program": "dft", "known_error": "In our tests on 74 crystals, none a known magnet or with a U, 83 quadrupole couplings lay typically 10% from the measured ones, but small ones can be far off, and in four salts with nearly degenerate d orbitals Fe's Mössbauer splittings were mostly 1.6 to 3 times too large."}, "notes": ["The gradients are for atoms at rest. Vzz is the tensor's principal value of largest size. A coupling is the size of eQVzz/h, for the isotope's tabulated quadrupole moment Q (Stone, IAEA, INDC(NDS)-0833, 2021). A site's number counts its element's sites in the structure's order.", "The gradients are those of the magnetic state, whose order, uneven filling of the orbitals or slight distortion can give a site a gradient or an asymmetry that the structure's symmetry forbids. Where it makes a site's atoms differ, the largest is given. An NQR line leaves out the hyperfine field of that order, which would split it.", "The remaining notes are on the crystal's structure and ground state.", "r²SCAN puts the magnetic metals Cr, Fe and Co too low in energy beside many of their compounds, so one that has been made can seem unstable, most of all where that element is among its competing phases.", "r²SCAN can give a metal moments that are too large, or that the real one lacks, and can choose the wrong order."], "caution": "Some of these results are doubtful; see the notes after them.", "structure": {"cell": {"a": 10.363}, "sites": [["Ti", "8c", 0.25, 0.25, 0.25], ["Co", "32f", 0.3825, 0.3825, 0.3825], ["Co", "48h", 0, 0.1703, 0.1703], ["B", "24e", 0.2745, 0, 0]], "relaxed_in": "r²SCAN", "starting_structure": "a calculated one from the Alexandria database"}, "values": {"sites": {"Ti": {"Vzz_1e21_V_per_m2": 0.0}, "Co1": {"Vzz_1e21_V_per_m2": 1.97, "asymmetry": 0.0, "isotope": "59Co", "quadrupole_coupling_size_MHz": 20.0, "highest_NQR_line_MHz": 4.29}, "Co2": {"Vzz_1e21_V_per_m2": 6.85, "asymmetry": 0.53, "isotope": "59Co", "quadrupole_coupling_size_MHz": 69.6, "highest_NQR_line_MHz": 14.5}, "B": {"Vzz_1e21_V_per_m2": 0.16, "asymmetry": 0.0, "Vzz_axis": "along ⟨100⟩", "isotope": "11B", "quadrupole_coupling_size_MHz": 0.158, "highest_NQR_line_MHz": 0.079}}}, "ground_state": {"method": "r²SCAN", "program": "dft", "energy_above_hull_meV_per_atom": 91, "magnetic_order": "ferromagnetic"}, "notes_on_the_results": {"notes": ["Among the atoms of B, Vzz lies along 3 different directions.", "By Löwdin's projections, B's p orbital along the axis of Vzz holds 0.99 electrons, and the two across it 1.01 each on average. These counts move charge from anions to cations, so they compare only between sites with like neighbours, and to about 0.03 electron. In our tests an imbalance of under 0.2 electron followed the gradient poorly.", "At Co1 and Co2, a coarser mesh of k-points may change the gradient by up to a quarter, or by 0.04 × 10²¹ V/m² where it is small."]}, "run_times": {"this_property": ["r²SCAN single point with electric field gradients, 2 runs (28 atoms, spin-polarised): 49 s (6×6×6 k-mesh) and 54 s (7×7×7 k-mesh) on 16 vCPUs (Intel Xeon).", "r²SCAN single point (28 atoms, 7×7×7 k-mesh, spin-polarised): 63 s on 16 vCPUs (Intel Xeon).", "Together these used 44 vCPU-minutes."]}}